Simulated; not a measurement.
{"formula": "KTmSe2", "space_group": "R-3m", "property": "electric field gradients and quadrupole couplings", "method": {"name": "r²SCAN+rVV10", "program": "our DFT code", "known_error": "In our tests on 74 crystals, 83 quadrupole couplings of various elements lay typically 10% from the measured ones, and within 25% four times in five, though small ones can be far off."}, "notes": ["The gradients are for atoms at rest. Vzz is the tensor's principal value of largest size. A coupling is the size of eQVzz/h, for the isotope's tabulated quadrupole moment Q (Stone, IAEA, INDC(NDS)-0833, 2021).", "Any hyperfine field from the 4f moments of Tm is left out.", "The remaining notes are on the crystal's structure and ground state.", "Tm is calculated as trivalent, with its 4f electrons held in the core, so their moment and levels are left out. Its PAW file is pslibrary's, regenerated with an added f projector that was set by agreement with VASP.", "Tm's empty 4f level may really lie below the conduction band, and narrow the gap.", "The gap in r²SCAN+rVV10 is usually too narrow, unless a real 4f level lies inside it."], "values": {"sites": {"K": {"Vzz_1e21_V_per_m2": -1.63, "asymmetry": 0.0, "Vzz_axis": "along c", "isotope": "39K", "quadrupole_coupling_size_MHz": 2.38, "highest_NQR_line_MHz": 1.19}, "Tm": {"Vzz_1e21_V_per_m2": null}, "Se": {"Vzz_1e21_V_per_m2": -0.27, "asymmetry": 0.0}}}, "structure": {"cell": {"a": 4.112, "c": 22.631}, "sites": [["K", "3a", 0, 0, 0], ["Tm", "3b", 0, 0, 0.5], ["Se", "6c", 0, 0, 0.235]], "relaxed_in": "r²SCAN+rVV10", "starting_structure": "a calculated one from the Alexandria database"}, "ground_state": {"method": "r²SCAN+rVV10", "program": "our DFT code", "energy_above_hull_meV_per_atom": 0, "magnetic_order_without_4f_moments": "none"}, "notes_on_the_results": {"notes": ["In 10²¹ V/m², Vzz comes out as +2.11 (asymmetry 0.00) at Tm. That isn't given as a value, since the 4f electrons are frozen as a round shell, which leaves out their own gradient."]}, "run_times": {"this_property": ["Our DFT code, r²SCAN+rVV10 single point with electric field gradients (4 atoms, 392 k-points): 11 s on 4 vCPUs (Intel Xeon)."]}}